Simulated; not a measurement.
{"series": "on α-cristobalite SiO₂(101) with 4.9 single silanols per nm²: M(C₅H₅)₂ binds at O–H and loses Cp as CpH", "what_changes": "the central atom M", "about": "These values are gathered from the members' own records, and the series may have further members that aren't given here. A pair of members is compared in the methods that have both. The methods disagree on it if two put it in opposite orders, each by more than any stated margin, and it's otherwise too close to tell if one is within that margin. Signs are counted likewise. A percentage is null where the mean size is within the margin. Agreement between methods doesn't show that they're right.", "quantities": [{"quantity": "the barrier from the lowest earlier minimum on the surface to the saddle, in eV", "methods_and_checks": [{"for": ["Co", "Mn"], "about": "Plane-wave PAW DFT on slabs in the DFT code, with no zero-point terms. A learned potential proposed the structures, r²SCAN+rVV10 converged them, and any other method is a single point on those. This sort of step missed our check against measurements. Against 4 measured apparent activation energies, of silanes with silica's OH and of water with Al–CH₃, with zero-point terms added, r²SCAN+rVV10 was off by 0.27 eV on average (31% of their mean size), and too low in 2. On the same structures the error was 0.26 eV (30%) in HSE06-D3(BJ), 0.28 eV (33%) in rev-vdW-DF2, 0.48 eV (56%) in RPBE. Of 5 differences over 0.3 eV between those cases, r²SCAN+rVV10 had the right sign in 3, and was off by 0.45 eV (55%) on average. One reference was measured in supercritical CO₂, and one is our slope through two measured rates. No barrier of a metal precursor, or on a nitride, was checked. As a rough test of energies, one molecule's ligand exchanges in r²SCAN+rVV10 released this share of a whole cycle's measured heat, which includes the film's condensation: 72% for Al₂O₃. RPBE has no dispersion term, so can put a state that dispersion binds, as it does a large adsorbed molecule, far too high. The methods' agreement is therefore also counted without it. A value “on a cluster” is a hybrid's on the slab, corrected to the named method on a cluster that is cut from it, and so isn't independent of that hybrid's."}, {"for": ["Cr", "Fe", "Mg", "Ni", "Ru", "V"], "about": "Plane-wave PAW DFT on slabs in the DFT code, with no zero-point terms. A learned potential proposed the structures, r²SCAN+rVV10 converged them, and any other method is a single point on those. This sort of step missed our check against measurements. Against 4 measured apparent activation energies, of silanes with silica's OH and of water with Al–CH₃, with zero-point terms added, r²SCAN+rVV10 was off by 0.27 eV on average (31% of their mean size), and too low in 2. On the same structures the error was 0.26 eV (30%) in HSE06-D3(BJ), 0.28 eV (33%) in rev-vdW-DF2, 0.48 eV (56%) in RPBE. Of 5 differences over 0.3 eV between those cases, r²SCAN+rVV10 had the right sign in 3, and was off by 0.45 eV (55%) on average. One reference was measured in supercritical CO₂, and one is our slope through two measured rates. No barrier of a metal precursor, or on a nitride, was checked. As a rough test of energies, one molecule's ligand exchanges in r²SCAN+rVV10 released this share of a whole cycle's measured heat, which includes the film's condensation: 72% for Al₂O₃. RPBE has no dispersion term, so can put a state that dispersion binds, as it does a large adsorbed molecule, far too high. The methods' agreement is therefore also counted without it."}], "members": [{"member": "Co", "note": "Its own record lists a doubt. Its path starts with a bond already parted, so its barrier may be only a later part's.", "r²SCAN+rVV10": 1.16, "HSE06-D3(BJ)": 1.18, "rev-vdW-DF2": 1.21, "RPBE": 1.37, "ωB97M-V on a cluster": 1.28}, {"member": "Cr", "note": "Its own record lists a doubt. Its largest rise ends at a product far above its lowest.", "r²SCAN+rVV10": 1.06, "HSE06-D3(BJ)": 1.23, "rev-vdW-DF2": 0.93, "RPBE": 1.19}, {"member": "Fe", "note": "Its own record lists a doubt. The program warned of one of its states in rev-vdW-DF2 and RPBE.", "HSE06-D3(BJ)": 1.97, "rev-vdW-DF2": 2.53, "RPBE": 2.58, "ωB97M-V": 2.11}, {"member": "Mg", "r²SCAN+rVV10": 0.35, "HSE06-D3(BJ)": 0.42, "rev-vdW-DF2": 0.3, "RPBE": 0.39, "ωB97M-V": 0.48}, {"member": "Mn", "note": "Its value was withheld."}, {"member": "Ni", "note": "The program warned of one of its states in rev-vdW-DF2.", "r²SCAN+rVV10": 1.01, "HSE06-D3(BJ)": 1.0, "rev-vdW-DF2": 1.03, "RPBE": 1.33}, {"member": "Ru", "r²SCAN+rVV10": 1.87, "HSE06-D3(BJ)": 2.07, "rev-vdW-DF2": 1.72, "RPBE": 1.87, "ωB97M-V": 2.11}, {"member": "V", "r²SCAN+rVV10": 1.1, "HSE06-D3(BJ)": 1.21, "rev-vdW-DF2": 1.12, "RPBE": 1.21}]}, {"quantity": "the largest rise on the whole way from the reactants to the products, any desorption included, in eV", "methods_and_checks": [{"for": ["Co", "Mn"], "about": "Plane-wave PAW DFT on slabs in the DFT code, with no zero-point terms. A learned potential proposed the structures, r²SCAN+rVV10 converged them, and any other method is a single point on those. This sort of step missed our check against measurements. Against 4 measured apparent activation energies, of silanes with silica's OH and of water with Al–CH₃, with zero-point terms added, r²SCAN+rVV10 was off by 0.27 eV on average (31% of their mean size), and too low in 2. On the same structures the error was 0.26 eV (30%) in HSE06-D3(BJ), 0.28 eV (33%) in rev-vdW-DF2, 0.48 eV (56%) in RPBE. Of 5 differences over 0.3 eV between those cases, r²SCAN+rVV10 had the right sign in 3, and was off by 0.45 eV (55%) on average. One reference was measured in supercritical CO₂, and one is our slope through two measured rates. No barrier of a metal precursor, or on a nitride, was checked. As a rough test of energies, one molecule's ligand exchanges in r²SCAN+rVV10 released this share of a whole cycle's measured heat, which includes the film's condensation: 72% for Al₂O₃. RPBE has no dispersion term, so can put a state that dispersion binds, as it does a large adsorbed molecule, far too high. The methods' agreement is therefore also counted without it. A value “on a cluster” is a hybrid's on the slab, corrected to the named method on a cluster that is cut from it, and so isn't independent of that hybrid's."}, {"for": ["Cr", "Fe", "Mg", "Ni", "Ru", "V"], "about": "Plane-wave PAW DFT on slabs in the DFT code, with no zero-point terms. A learned potential proposed the structures, r²SCAN+rVV10 converged them, and any other method is a single point on those. This sort of step missed our check against measurements. Against 4 measured apparent activation energies, of silanes with silica's OH and of water with Al–CH₃, with zero-point terms added, r²SCAN+rVV10 was off by 0.27 eV on average (31% of their mean size), and too low in 2. On the same structures the error was 0.26 eV (30%) in HSE06-D3(BJ), 0.28 eV (33%) in rev-vdW-DF2, 0.48 eV (56%) in RPBE. Of 5 differences over 0.3 eV between those cases, r²SCAN+rVV10 had the right sign in 3, and was off by 0.45 eV (55%) on average. One reference was measured in supercritical CO₂, and one is our slope through two measured rates. No barrier of a metal precursor, or on a nitride, was checked. As a rough test of energies, one molecule's ligand exchanges in r²SCAN+rVV10 released this share of a whole cycle's measured heat, which includes the film's condensation: 72% for Al₂O₃. RPBE has no dispersion term, so can put a state that dispersion binds, as it does a large adsorbed molecule, far too high. The methods' agreement is therefore also counted without it."}], "members": [{"member": "Co", "note": "Its own record lists a doubt. Its path starts with a bond already parted, so its barrier may be only a later part's.", "r²SCAN+rVV10": 1.67, "HSE06-D3(BJ)": 1.18, "rev-vdW-DF2": 2.1, "RPBE": 1.64}, {"member": "Cr", "note": "Its own record lists a doubt. Its largest rise ends at a product far above its lowest.", "r²SCAN+rVV10": 1.51, "HSE06-D3(BJ)": 1.23, "rev-vdW-DF2": 1.62, "RPBE": 1.41}, {"member": "Fe", "note": "Its own record lists a doubt. The program warned of one of its states in rev-vdW-DF2 and RPBE.", "HSE06-D3(BJ)": 1.97, "rev-vdW-DF2": 2.68, "RPBE": 2.8, "ωB97M-V": 2.11}, {"member": "Mg", "r²SCAN+rVV10": 0.71, "HSE06-D3(BJ)": 0.64, "rev-vdW-DF2": 0.58, "RPBE": 0.57, "ωB97M-V": 0.7}, {"member": "Mn", "note": "Its value was withheld."}, {"member": "Ni", "r²SCAN+rVV10": 1.29, "HSE06-D3(BJ)": 1.13, "rev-vdW-DF2": 1.15, "RPBE": 1.5}, {"member": "Ru", "r²SCAN+rVV10": 3.08, "HSE06-D3(BJ)": 3.11, "rev-vdW-DF2": 2.88, "RPBE": 2.17, "ωB97M-V": 3.12}, {"member": "V", "r²SCAN+rVV10": 1.69, "HSE06-D3(BJ)": 1.63, "rev-vdW-DF2": 1.52, "RPBE": 1.51}]}, {"quantity": "the saddle's energy from the gas, in eV", "methods_and_checks": [{"for": ["Co", "Mn"], "about": "Plane-wave PAW DFT on slabs in the DFT code, with no zero-point terms. A learned potential proposed the structures, r²SCAN+rVV10 converged them, and any other method is a single point on those. This sort of step missed our check against measurements. Against 4 measured apparent activation energies, of silanes with silica's OH and of water with Al–CH₃, with zero-point terms added, r²SCAN+rVV10 was off by 0.27 eV on average (31% of their mean size), and too low in 2. On the same structures the error was 0.26 eV (30%) in HSE06-D3(BJ), 0.28 eV (33%) in rev-vdW-DF2, 0.48 eV (56%) in RPBE. Of 5 differences over 0.3 eV between those cases, r²SCAN+rVV10 had the right sign in 3, and was off by 0.45 eV (55%) on average. One reference was measured in supercritical CO₂, and one is our slope through two measured rates. No barrier of a metal precursor, or on a nitride, was checked. As a rough test of energies, one molecule's ligand exchanges in r²SCAN+rVV10 released this share of a whole cycle's measured heat, which includes the film's condensation: 72% for Al₂O₃. RPBE has no dispersion term, so can put a state that dispersion binds, as it does a large adsorbed molecule, far too high. The methods' agreement is therefore also counted without it. A value “on a cluster” is a hybrid's on the slab, corrected to the named method on a cluster that is cut from it, and so isn't independent of that hybrid's."}, {"for": ["Cr", "Fe", "Mg", "Ni", "Ru", "V"], "about": "Plane-wave PAW DFT on slabs in the DFT code, with no zero-point terms. A learned potential proposed the structures, r²SCAN+rVV10 converged them, and any other method is a single point on those. This sort of step missed our check against measurements. Against 4 measured apparent activation energies, of silanes with silica's OH and of water with Al–CH₃, with zero-point terms added, r²SCAN+rVV10 was off by 0.27 eV on average (31% of their mean size), and too low in 2. On the same structures the error was 0.26 eV (30%) in HSE06-D3(BJ), 0.28 eV (33%) in rev-vdW-DF2, 0.48 eV (56%) in RPBE. Of 5 differences over 0.3 eV between those cases, r²SCAN+rVV10 had the right sign in 3, and was off by 0.45 eV (55%) on average. One reference was measured in supercritical CO₂, and one is our slope through two measured rates. No barrier of a metal precursor, or on a nitride, was checked. As a rough test of energies, one molecule's ligand exchanges in r²SCAN+rVV10 released this share of a whole cycle's measured heat, which includes the film's condensation: 72% for Al₂O₃. RPBE has no dispersion term, so can put a state that dispersion binds, as it does a large adsorbed molecule, far too high. The methods' agreement is therefore also counted without it."}], "members": [{"member": "Co", "note": "Its own record lists a doubt. Its path starts with a bond already parted, so its barrier may be only a later part's.", "r²SCAN+rVV10": 0.42, "HSE06-D3(BJ)": 0.41, "rev-vdW-DF2": 0.58, "RPBE": 1.64, "ωB97M-V on a cluster": 0.52}, {"member": "Cr", "note": "Its own record lists a doubt. Its largest rise ends at a product far above its lowest.", "r²SCAN+rVV10": 0.31, "HSE06-D3(BJ)": 0.45, "rev-vdW-DF2": 0.31, "RPBE": 1.41}, {"member": "Fe", "note": "Its own record lists a doubt. The program warned of one of its states in rev-vdW-DF2 and RPBE.", "HSE06-D3(BJ)": 1.19, "rev-vdW-DF2": 1.91, "RPBE": 2.8, "ωB97M-V": 1.34}, {"member": "Mg", "r²SCAN+rVV10": -0.49, "HSE06-D3(BJ)": -0.5, "rev-vdW-DF2": -0.43, "RPBE": 0.57, "ωB97M-V": -0.35}, {"member": "Mn", "note": "Its own record lists a doubt.", "r²SCAN+rVV10": -0.45, "HSE06-D3(BJ)": -0.52, "rev-vdW-DF2": -0.31, "RPBE": 0.72}, {"member": "Ni", "note": "The program warned of one of its states in rev-vdW-DF2.", "r²SCAN+rVV10": 0.34, "HSE06-D3(BJ)": 0.29, "rev-vdW-DF2": 0.46, "RPBE": 1.5}, {"member": "Ru", "r²SCAN+rVV10": 1.03, "HSE06-D3(BJ)": 1.18, "rev-vdW-DF2": 1.01, "RPBE": 2.07, "ωB97M-V": 1.24}, {"member": "V", "r²SCAN+rVV10": 0.37, "HSE06-D3(BJ)": 0.4, "rev-vdW-DF2": 0.5, "RPBE": 1.51}]}, {"quantity": "the adsorption energy, in eV", "methods_and_checks": [{"for": ["Co", "Mn"], "about": "Plane-wave PAW DFT on slabs in the DFT code, with no zero-point terms. A learned potential proposed the structures, r²SCAN+rVV10 converged them, and any other method is a single point on those. This sort of step missed our check against measurements. Against 4 measured apparent activation energies, of silanes with silica's OH and of water with Al–CH₃, with zero-point terms added, r²SCAN+rVV10 was off by 0.27 eV on average (31% of their mean size), and too low in 2. On the same structures the error was 0.26 eV (30%) in HSE06-D3(BJ), 0.28 eV (33%) in rev-vdW-DF2, 0.48 eV (56%) in RPBE. Of 5 differences over 0.3 eV between those cases, r²SCAN+rVV10 had the right sign in 3, and was off by 0.45 eV (55%) on average. One reference was measured in supercritical CO₂, and one is our slope through two measured rates. No barrier of a metal precursor, or on a nitride, was checked. As a rough test of energies, one molecule's ligand exchanges in r²SCAN+rVV10 released this share of a whole cycle's measured heat, which includes the film's condensation: 72% for Al₂O₃. RPBE has no dispersion term, so can put a state that dispersion binds, as it does a large adsorbed molecule, far too high. The methods' agreement is therefore also counted without it. A value “on a cluster” is a hybrid's on the slab, corrected to the named method on a cluster that is cut from it, and so isn't independent of that hybrid's."}, {"for": ["Cr", "Fe", "Mg", "Ni", "Ru", "V"], "about": "Plane-wave PAW DFT on slabs in the DFT code, with no zero-point terms. A learned potential proposed the structures, r²SCAN+rVV10 converged them, and any other method is a single point on those. This sort of step missed our check against measurements. Against 4 measured apparent activation energies, of silanes with silica's OH and of water with Al–CH₃, with zero-point terms added, r²SCAN+rVV10 was off by 0.27 eV on average (31% of their mean size), and too low in 2. On the same structures the error was 0.26 eV (30%) in HSE06-D3(BJ), 0.28 eV (33%) in rev-vdW-DF2, 0.48 eV (56%) in RPBE. Of 5 differences over 0.3 eV between those cases, r²SCAN+rVV10 had the right sign in 3, and was off by 0.45 eV (55%) on average. One reference was measured in supercritical CO₂, and one is our slope through two measured rates. No barrier of a metal precursor, or on a nitride, was checked. As a rough test of energies, one molecule's ligand exchanges in r²SCAN+rVV10 released this share of a whole cycle's measured heat, which includes the film's condensation: 72% for Al₂O₃. RPBE has no dispersion term, so can put a state that dispersion binds, as it does a large adsorbed molecule, far too high. The methods' agreement is therefore also counted without it."}], "members": [{"member": "Co", "note": "Its own record lists a doubt. Its path starts with a bond already parted, so its barrier may be only a later part's.", "r²SCAN+rVV10": -0.74, "HSE06-D3(BJ)": -0.77, "rev-vdW-DF2": -0.63, "RPBE": 0.27, "ωB97M-V on a cluster": -0.76}, {"member": "Cr", "note": "Its own record lists a doubt. Its largest rise ends at a product far above its lowest.", "r²SCAN+rVV10": -0.75, "HSE06-D3(BJ)": -0.79, "rev-vdW-DF2": -0.61, "RPBE": 0.22}, {"member": "Fe", "note": "Its own record lists a doubt.", "r²SCAN+rVV10": -0.74, "HSE06-D3(BJ)": -0.78, "rev-vdW-DF2": -0.62, "RPBE": 0.22, "ωB97M-V": -0.77}, {"member": "Mg", "r²SCAN+rVV10": -0.84, "HSE06-D3(BJ)": -0.92, "rev-vdW-DF2": -0.73, "RPBE": 0.27, "ωB97M-V": -0.83}, {"member": "Mn", "note": "Its value was withheld."}, {"member": "Ni", "r²SCAN+rVV10": -0.67, "HSE06-D3(BJ)": -0.71, "rev-vdW-DF2": -0.57, "RPBE": 0.17}, {"member": "Ru", "r²SCAN+rVV10": -0.83, "HSE06-D3(BJ)": -0.89, "rev-vdW-DF2": -0.71, "RPBE": 0.2, "ωB97M-V": -0.87}, {"member": "V", "r²SCAN+rVV10": -0.74, "HSE06-D3(BJ)": -0.82, "rev-vdW-DF2": -0.62, "RPBE": 0.3}], "agreement": {"margin": 0.03, "all methods but RPBE and ωB97M-V on a cluster": {"on_each_member's_sign": {"agree": 7, "disagree": 0}, "on_each_pair's_order": {"agree": 14, "disagree": 0, "too_close_to_tell": 7}}, "all methods": {"on_each_member's_sign": {"agree": 0, "disagree": 7}, "on_each_pair's_order": {"agree": 2, "disagree": 8, "too_close_to_tell": 11}}, "HSE06-D3(BJ) against r²SCAN+rVV10": {"on_each_member's_sign": {"agree": 7, "disagree": 0}, "on_each_pair's_order": {"agree": 14, "disagree": 0, "too_close_to_tell": 7}, "mean_difference": -0.0529, "mean_absolute_difference_as_percent_of_the_mean_size": 7.0, "mean_absolute_difference_in_changes_between_members_as_percent_of_their_mean_size": 35.7}, "rev-vdW-DF2 against r²SCAN+rVV10": {"on_each_member's_sign": {"agree": 7, "disagree": 0}, "on_each_pair's_order": {"agree": 14, "disagree": 0, "too_close_to_tell": 7}, "mean_difference": 0.117, "mean_absolute_difference_as_percent_of_the_mean_size": 15.4, "mean_absolute_difference_in_changes_between_members_as_percent_of_their_mean_size": 21.4}, "ωB97M-V against r²SCAN+rVV10": {"on_each_member's_sign": {"agree": 3, "disagree": 0}, "on_each_pair's_order": {"agree": 2, "disagree": 0, "too_close_to_tell": 1}, "mean_difference": -0.02, "mean_absolute_difference_as_percent_of_the_mean_size": 3.3, "mean_absolute_difference_in_changes_between_members_as_percent_of_their_mean_size": 50.0}, "RPBE against r²SCAN+rVV10": {"on_each_member's_sign": {"agree": 0, "disagree": 7}, "on_each_pair's_order": {"agree": 2, "disagree": 7, "too_close_to_tell": 12}, "mean_difference": 0.994, "mean_absolute_difference_as_percent_of_the_mean_size": 131.1, "mean_absolute_difference_in_changes_between_members_as_percent_of_their_mean_size": 147.1}}}, {"quantity": "the reaction energy, in eV", "methods_and_checks": [{"for": ["Co", "Mn"], "about": "Plane-wave PAW DFT on slabs in the DFT code, with no zero-point terms. A learned potential proposed the structures, r²SCAN+rVV10 converged them, and any other method is a single point on those. This sort of step missed our check against measurements. Against 4 measured apparent activation energies, of silanes with silica's OH and of water with Al–CH₃, with zero-point terms added, r²SCAN+rVV10 was off by 0.27 eV on average (31% of their mean size), and too low in 2. On the same structures the error was 0.26 eV (30%) in HSE06-D3(BJ), 0.28 eV (33%) in rev-vdW-DF2, 0.48 eV (56%) in RPBE. Of 5 differences over 0.3 eV between those cases, r²SCAN+rVV10 had the right sign in 3, and was off by 0.45 eV (55%) on average. One reference was measured in supercritical CO₂, and one is our slope through two measured rates. No barrier of a metal precursor, or on a nitride, was checked. As a rough test of energies, one molecule's ligand exchanges in r²SCAN+rVV10 released this share of a whole cycle's measured heat, which includes the film's condensation: 72% for Al₂O₃. RPBE has no dispersion term, so can put a state that dispersion binds, as it does a large adsorbed molecule, far too high. The methods' agreement is therefore also counted without it. A value “on a cluster” is a hybrid's on the slab, corrected to the named method on a cluster that is cut from it, and so isn't independent of that hybrid's."}, {"for": ["Cr", "Fe", "Mg", "Ni", "Ru", "V"], "about": "Plane-wave PAW DFT on slabs in the DFT code, with no zero-point terms. A learned potential proposed the structures, r²SCAN+rVV10 converged them, and any other method is a single point on those. This sort of step missed our check against measurements. Against 4 measured apparent activation energies, of silanes with silica's OH and of water with Al–CH₃, with zero-point terms added, r²SCAN+rVV10 was off by 0.27 eV on average (31% of their mean size), and too low in 2. On the same structures the error was 0.26 eV (30%) in HSE06-D3(BJ), 0.28 eV (33%) in rev-vdW-DF2, 0.48 eV (56%) in RPBE. Of 5 differences over 0.3 eV between those cases, r²SCAN+rVV10 had the right sign in 3, and was off by 0.45 eV (55%) on average. One reference was measured in supercritical CO₂, and one is our slope through two measured rates. No barrier of a metal precursor, or on a nitride, was checked. As a rough test of energies, one molecule's ligand exchanges in r²SCAN+rVV10 released this share of a whole cycle's measured heat, which includes the film's condensation: 72% for Al₂O₃. RPBE has no dispersion term, so can put a state that dispersion binds, as it does a large adsorbed molecule, far too high. The methods' agreement is therefore also counted without it."}], "members": [{"member": "Co", "note": "Its own record lists a doubt. Its path starts with a bond already parted, so its barrier may be only a later part's.", "r²SCAN+rVV10": 0.54, "HSE06-D3(BJ)": -0.01, "rev-vdW-DF2": 1.16, "RPBE": 1.13}, {"member": "Cr", "note": "Its own record lists a doubt. Its largest rise ends at a product far above its lowest.", "r²SCAN+rVV10": 0.05, "HSE06-D3(BJ)": -0.42, "rev-vdW-DF2": 0.44, "RPBE": 0.57}, {"member": "Fe", "note": "Its own record lists a doubt.", "r²SCAN+rVV10": 1.11, "HSE06-D3(BJ)": 0.3, "rev-vdW-DF2": 1.98, "RPBE": 1.75, "ωB97M-V": 0.48}, {"member": "Mg", "r²SCAN+rVV10": -0.81, "HSE06-D3(BJ)": -0.87, "rev-vdW-DF2": -0.86, "RPBE": -0.58, "ωB97M-V": -0.89}, {"member": "Mn", "note": "Its own record lists a doubt.", "r²SCAN+rVV10": -0.57, "HSE06-D3(BJ)": -0.69, "rev-vdW-DF2": -0.53, "RPBE": -0.27}, {"member": "Ni", "r²SCAN+rVV10": 0.43, "HSE06-D3(BJ)": 0.24, "rev-vdW-DF2": 0.38, "RPBE": 0.49}, {"member": "Ru", "r²SCAN+rVV10": 1.93, "HSE06-D3(BJ)": 1.97, "rev-vdW-DF2": 1.94, "RPBE": 2.17, "ωB97M-V": 1.91}, {"member": "V", "r²SCAN+rVV10": 0.48, "HSE06-D3(BJ)": 0.36, "rev-vdW-DF2": 0.52, "RPBE": 0.77}], "agreement": {"margin": 0.03, "all methods but RPBE": {"on_each_member's_sign": {"agree": 6, "disagree": 1, "too_close_to_tell": 1}, "on_each_pair's_order": {"agree": 23, "disagree": 5}}, "all methods": {"on_each_member's_sign": {"agree": 6, "disagree": 1, "too_close_to_tell": 1}, "on_each_pair's_order": {"agree": 23, "disagree": 5}}, "HSE06-D3(BJ) against r²SCAN+rVV10": {"on_each_member's_sign": {"agree": 6, "disagree": 1, "too_close_to_tell": 1}, "on_each_pair's_order": {"agree": 25, "disagree": 3}, "mean_difference": -0.285, "mean_absolute_difference_as_percent_of_the_mean_size": 39.9, "mean_absolute_difference_in_changes_between_members_as_percent_of_their_mean_size": 32.7}, "rev-vdW-DF2 against r²SCAN+rVV10": {"on_each_member's_sign": {"agree": 8, "disagree": 0}, "on_each_pair's_order": {"agree": 26, "disagree": 2}, "mean_difference": 0.234, "mean_absolute_difference_as_percent_of_the_mean_size": 35.0, "mean_absolute_difference_in_changes_between_members_as_percent_of_their_mean_size": 37.6}, "ωB97M-V against r²SCAN+rVV10": {"on_each_member's_sign": {"agree": 3, "disagree": 0}, "on_each_pair's_order": {"agree": 3, "disagree": 0}, "mean_difference": -0.243, "mean_absolute_difference_as_percent_of_the_mean_size": 19.0, "mean_absolute_difference_in_changes_between_members_as_percent_of_their_mean_size": 22.3}, "RPBE against r²SCAN+rVV10": {"on_each_member's_sign": {"agree": 8, "disagree": 0}, "on_each_pair's_order": {"agree": 27, "disagree": 1}, "mean_difference": 0.359, "mean_absolute_difference_as_percent_of_the_mean_size": 48.5, "mean_absolute_difference_in_changes_between_members_as_percent_of_their_mean_size": 23.1}}}]}